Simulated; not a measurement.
{"formula": "PmGdO2I2", "space_group": "P4mm", "property": "relaxed structure and formation energy", "method": {"name": "r²SCAN+rVV10", "program": "our DFT code", "known_error": "On layered crystals in our tests, it missed measured formation enthalpies by 0.08 eV per atom and volumes by 1.9% on average. Its competing phases and elements may have used any of our builds. Put on one zero, their energies agreed within 0.13 meV per atom in nine of ten, but about one magnetic run in fifty ended in another state."}, "notes": ["A learned potential took the relaxation's first steps, and DFT finished it. No distortion of lower symmetry was looked for, except any that an order of spins or orbitals brings, so the crystal may be unstable against one.", "The values with spin–orbit coupling rest on a further run, with no atom moved and the spins started along c. All the others leave it out.", "The hull is built from a list of measured and predicted phases of these elements, in the same method. Most of those were relaxed by a learned potential and then loosely by DFT, which in a few left the potential's cell as it was.", "The density takes Pm's mass number as 145.", "A label such as I1 counts that element's sites, in the structure's order.", "Our list of phases has no other structure of this formula, so none was compared.", "Pm is calculated as trivalent, with its 4f electrons held in the core, so their moment and levels are left out. Its PAW file is pslibrary's, regenerated with an added f projector that was set by agreement with VASP.", "Holding 4f in the core leaves false steps in formation energy from one lanthanide to the next. In our tests against measurement, and relative to La₂O₃, the sesquioxides in plain r²SCAN are bound too weakly by 0.4 eV for each Pr, 0.25 for Nd and 0.1 for Sm, and too strongly by up to 0.1 for Tb to Er and 0.2 for Tm. Gd's and Lu's, with 4f in the valence, are 0.15 and 0.2 too weak on that scale. The steps are smaller in alloys. The energy above the hull mostly cancels these steps. A frozen 4f shell overstates the lanthanides' contraction. In our r²SCAN tests against measured cells, insulators' volumes were typically 2% too large with Pr or Nd and 1 to 2% too small with Dy to Tm, against 0.5% too large with Y, La or Lu.", "Promethium has no stable isotope, so this crystal is radioactive.", "Its gap is called direct or indirect in the zone of the magnetic cell, which is twice as large as the crystal's primitive cell and folds its bands.", "The formation energy isn't corrected for spin–orbit coupling.", "The gap in r²SCAN+rVV10 is usually too narrow, but the 4f levels that are left out, above all Pr's and Tb's, can really lie inside a wide gap, and make the real one narrower still.", "With spin–orbit coupling a gap in r²SCAN+rVV10 is usually too narrow, so it needn't be nearer the real one than the gap without.", "Its values with spin–orbit coupling are our DFT code's without it, plus the changes that VASP finds in r²SCAN, since our DFT code can't add it with our PAW files that hold 4f electrons in the core.", "r²SCAN+rVV10 can choose the wrong magnetic order, or give one to a crystal that really has none."], "structure": {"cell": {"a": 3.999, "c": 9.203}, "sites": [["Pm", "1a", 0, 0, 0], ["Gd", "1b", 0.5, 0.5, 0.2469], ["O", "2c", 0.5, 0, 0.127], ["I", "1a", 0, 0, 0.4505], ["I", "1b", 0.5, 0.5, 0.7956]], "relaxed_in": "r²SCAN+rVV10", "before_relaxation": {"source": "a calculated one from the Open Quantum Materials Database", "space_group": "P4mm", "cell": {"a": 4.007, "c": 9.275}, "sites": [["Pm", "1a", 0, 0, 0], ["Gd", "1b", 0.5, 0.5, 0.245], ["O", "2c", 0.5, 0, 0.1266], ["I", "1a", 0, 0, 0.4493], ["I", "1b", 0.5, 0.5, 0.7946]]}}, "values": {"formation_energy_eV_per_atom": -3.002, "energy_above_hull_meV_per_atom": 2, "band_gap_eV": 3.68, "gap_is_direct": false, "least_direct_gap_eV": 3.71, "density_g_per_cm3": 6.63, "volume_Å3_per_atom": 24.53, "magnetic_order_without_the_4f_moments_of_Pm": "antiferromagnetic", "kind_of_order_is_decided_in_this_method": true, "net_moment_without_the_4f_moments_of_Pm_μB_per_formula_unit": 0.0, "band_gap_with_spin_orbit_eV": 3.28, "dimensions_of_bonding": 2, "is_polar": true, "nearest_neighbours_Å": {"Gd–O": 2.28, "Pm–O": 2.32, "Gd–I": 3.39, "Pm–I": 3.4}, "neighbours": {"Pm": "4 O at 2.32 Å and 4 I at 3.40 Å [PmO₄I₄ square antiprism; 1 more I at 4.15 Å]", "Gd": "4 O at 2.28 Å and 4 I at 3.39 Å [GdO₄I₄ square antiprism; 1 more I at 4.15 Å]", "O": "2 Gd at 2.28 Å and 2 Pm at 2.32 Å", "I1": "4 Gd at 3.39 Å", "I2": "4 Pm at 3.40 Å"}, "shortest_distances_of_other_pairs_Å": {"Pm–Gd": 3.63, "Pm–Pm": 4.0, "Gd–Gd": 4.0}, "lowest_mixture_of_other_formulas": [{"formula": "GdOI", "space_group": "P4/nmm", "share_of_atoms": 0.5, "formation_energy_eV_per_atom": -2.996, "structure_is_by_analogy": true}, {"formula": "PmOI", "space_group": "P4/nmm", "share_of_atoms": 0.5, "formation_energy_eV_per_atom": -3.012, "structure_is_by_analogy": true}], "energy_above_that_mixture_meV_per_atom": 2}, "notes_on_the_results": {"notes": ["Through its 4 O and 4 I, Pm shares faces with 4 Pm, edges with 4 Gd, and corners with 4 Pm. Through its 4 O and 4 I, Gd shares faces with 4 Gd, edges with 4 Pm, and corners with 4 Gd.", "The strongest bonds, judged by their lengths, form layers, and the shortest contact between those is I–I at 4.25 Å.", "The formation energy is relative to double hcp Pm, ferromagnetic hcp Gd, O₂ molecules and solid I₂.", "In VASP's r²SCAN, the gap with spin–orbit coupling is 3.08 eV, against 3.49 eV without it. Its band edges weren't searched for again with spin–orbit coupling, so its gap with that may be too wide."]}, "run_times": {"relaxation_and_ground_state": ["The learned potential PET-OMat, first guess at the structure, which DFT may not use (6 atoms): 10 s on 4 vCPUs (AMD EPYC).", "Our DFT code, r²SCAN+rVV10 single point, 8 runs (spin-polarised): from 9 s (6 atoms, 64 k-points) to 35 s (12 atoms, 32 k-points, light settings) on 4 vCPUs, summing to 2.3 min.", "Our DFT code, r²SCAN+rVV10 relaxation (6 atoms, 64 k-points, spin-polarised, 7 steps): 51 s on 4 vCPUs (Intel Xeon).", "Our DFT code, r²SCAN+rVV10 relaxation, 2 runs (spin-polarised, 2 steps): 6 s (6 atoms, 256 k-points) and 18 s (12 atoms, 128 k-points) on 16 vCPUs.", "Our DFT code, r²SCAN+rVV10 single point with band energies, 2 runs (12 atoms, 128 k-points, spin-polarised): 13 s (bands at 27 k-points) and 29 s (bands at 43 k-points) on 16 vCPUs."]}}